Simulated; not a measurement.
{"film": "Mo", "face": "Mo(111)", "precursor": "MoOCl4", "co_reactants": ["N2H4"], "about": "A calculated cycle of thermal atomic layer deposition (ALD), in growth on one face of the film itself, so it says nothing of nucleation on another material. Its values are calculated, and use a measurement only where they say so. The precursor and the process may never have been tried, and volatility wasn't calculated. * marks an adsorbed species, (g) a gas and (s) a solid. Formulas show which atoms are joined, and no multiple bonds.", "caveat": "In rev-vdW-DF2's tests of this slab with Cl, CO and an adatom, a finer k-mesh than the energies' moved an energy of adsorption by up to 0.03 eV (1.5%), a wider cell (where the site was the same) by 0.010 eV (0.6%), and more held layers by 0.06 eV (3.7%), where the percentages are of those energies' mean size.", "series": ["Thermal ALD on Mo(111) with N2H4, in which the metal's precursor changes", "Thermal ALD on Mo(111) from MoOCl4, in which the co-reactant changes", "Thermal ALD from MoOCl4 and N2H4, in which the film or its face changes"], "conditions": "MoOCl4 at 10 Pa for 2 s, then N2H4 at 100 Pa for 10 s, each followed by 5 s in vacuum.", "method": {"slab": "The slab was cut from the crystal at rev-vdW-DF2's lattice (a = 3.149 Å), and is 9.7 Å thick, with its lowest 50% of atoms held. In rev-vdW-DF2 its surface energy is 8% above that of the lowest face that was tried, (110).", "dft": "Plane-wave PAW DFT in our DFT code. Each adsorbed fragment and each step was calculated alone on a slab about 11 to 14 Å wide. Learned potentials proposed poses and paths, and rev-vdW-DF2 gave the structures and the adsorbates' harmonic vibrations. r²SCAN+rVV10, optB88-vdW and RPBE are single points on those. optB88-vdW is close kin to rev-vdW-DF2, so their agreement shows little. RPBE has no dispersion, and can leave a molecule unbound on those structures, which acts as a false barrier to its landing, so its kinetics means little for bulky precursors.", "network": "The steps were listed by rule: the loss of each ligand, the scissions of small fragments, chosen transfers of H and of ligands, and the ways to volatile products. A step outside that list may be faster. A metal complex or silane that any of our cycles doses is taken only in the pose in which it lands, even where a step makes it on the face. Some have a form that is lower by 0.2 to about 2 eV, so such a step can be far too slow.", "rates": "Harmonic transition-state theory, on the adsorbates' own modes less a saddle's lowest, with those under 50 cm⁻¹ raised to that, and ideal gases with their full entropy. There's no tunnelling, and equivalent paths count once. Diffusion and a molecule's landing in its adsorbed state are assumed to have no barrier. An atom joins or leaves a solid, with no barrier, as a bare adatom. On a flat face a lone one usually lies well above the solid, so the last ligand may leave more easily at a real step or island. A metal atom can also do so with one of the face's O, as at a kink, and in a further run with one halogen. Either can give etching, which may or may not be real. Where DFT's layers of a compound film's own elements, or of Al or Zn, gather into islands, atoms also pass straight between those and the solids, which can speed etching as well as growth, though a step's values are a lone adatom's. Other atoms first have to leave theirs.", "simulation": "Our own mean-field rate equations, with 15 sites a nm² and nothing fitted to measurements, ran from the clean face for up to 100 cycles. Residues can go on building up for thousands, so even a growth that isn't marked as still changing may later fall, or stop. By-products never return, one with a metal, Si or B but no C or H leaves no faster than its vapour pressure in that functional allows (where it isn't also a reactant, and the calculated solids and 100 Pa of O2 can make it up; RPBE's is often many powers of ten above the others', and can give false etching), and the face keeps its structure. In a cycle, residues stay on top and block the face, and a solid that their chemical potentials favour is only noted. The precursor was also run by itself, on the steps that all its cycles on this face share, and once more with its metal's carbides, nitrides, oxides and phosphides free to grow and one atomic layer of the film within reach. Any carbon of its own can also become graphite, with no barrier, in a third such run, and in no other. In those three its own O, and its N except on a nitride, are crowded as its other fragments are. No other solid has a surface of its own, so the model can miss the growth of an oxide that ends a real window. The cycles ended sooner only where they repeated exactly, or were very slow to integrate. Any others are marked as still changing if their deposit varied by over 5% plus 0.005 atoms a nm² in the last 30, unless they swing. A swing's mean can depend on the time steps. Bare foreign adatoms that are under 1e-20 a site name no solid, unless the face also holds islands of them, or bare carbon chains.", "crowding": "A fragment's binding weakens as in DFT's layers of it, or of one with the same two or more atoms other than H, and steeply beyond the densest, which a small cell can make too sharp for a large ligand. Any other, and NH3, is raised by the layer's spreading pressure times its van der Waals footprint, and if it's volatile by at most its binding. Any attraction in DFT's layers is left out, unless single atoms gather into islands. A gas with a calculated vapour pressure counts as volatile above 1e-4 Pa, a sharp switch that can itself start or stop the growth. Only this cycle's own layers lend their curves, so another cycle on this face may crowd the same fragment differently. A molecule that may lie on top of the layer takes almost no room, so one that evaporates slowly can pile up past a layer. A metal complex's saddle is raised as its reactants are, and any other by the mean of its two sides. There are no hydrogen bonds between unlike species, so NH3 and H2O are hindered too much. In 5678 of our rev-vdW-DF2 calculations of a fragment or a saddle in a layer of another, made after this rule was chosen, the mean rise was 0.52 eV, and 0.80 eV by this rule, whose mean error was 0.50 eV (77% of the rises' mean size). 40% of those layers were of O, CO, Cl or F, and 75% on pure metals. A full layer can jam, since a step's products need their whole size in it, which can give a false lack of growth. Growth can be very sensitive to those sizes: making one residue 7% smaller cut one cycle's a hundredfold, and giving fragments that differ only in H their own sizes, in place of one, moved some onsets by over 200 K, in several functionals alike. The model also assumes that H crowds only H, that bare metal atoms crowd only each other, that a co-reactant's own O, N, halogen, Si, B, Al or Zn species crowd only each other (but for O beside a halide or oxide precursor), and that all the rest crowd each other. In DFT's layers those groups do crowd each other. The assumption stands in for a real layer's defects and for reactions on top of it, so the groups' amounts can add up to more than a real face holds. One further run has a single group. MoO and MoOH take MoO2's curve, scaled by their footprints."}, "checks_against_measurements": ["This model missed our pass mark against published processes (70% of each outcome right, and temperatures within 50 K, better than guessing their median and 75% in order). So did an earlier version, whose cases guided its changes. It ran at its own doses, on flat faces, and is fitted to no case, but wasn't built blind to any. Growth counted, self-limited or not, at any temperature that the paper tried, unless one foreign solid stayed favoured. The figures are rev-vdW-DF2's. Its new cases are too few for a pass. Of 6 processes that grew the metal, it grew it in 3, but all of those are just old cases with one more dose. In 6 that grew an oxide or a nitride, it grew no metal, but nothing else either. For 7 precursors, its temperatures of decomposition were a mean 219 K from the published ones (42% of the absolute temperature; +162 K with its sign), or 120 K (23%; +40 K) if their carbon can become graphite, against 85 K for guessing their median. Many of the published ones are only upper bounds, and one is disputed. On the old cases, which are no test of the changes, it grew the metal in 19 of the 24 that did (RPBE in 4, and rev-vdW-DF2 in 2 if every adsorbate crowds every other), and wrongly in 3 of the 11 that didn't. It was off by 78 K (16%; +58 K) in 18 lowest reported temperatures of growth, against 47 K for guessing, and by 267 K (50%; +255 K) in 8 of decomposition, or 126 K (24%; +37 K) with graphite, against 86 K. Temperatures outside 50 to 650 °C count as those ends, and without graphite 9 of the 15 precursors didn't decompose below 650 °C. Most of the processes that grew the metal burn the ligands of Ru, Rh or Ir, and none confirms the model's growth from a chloride, or of a silicide or an aluminide.", "The model also missed our pass mark on published processes for Co, Cu, Ni, Pt, W and four nitrides, with no silicide or aluminide among them. They were listed beforehand, but the model was then changed after runs on closely related cycles, and a few weren't calculated. In rev-vdW-DF2 it grew the metal in 13 of 15 that did (7 if every adsorbate crowds every other, and 4 in RPBE), though two of those were only a Cu precursor's own decomposition. The count stayed at 13 until more of nitrogen's steps were added, which made it 14, but that came after these results had been seen, so the gain is no test. It grew the metal in just 2 of 12 more that had been set aside as poorer tests. It grew a conducting nitride in 2 of 10 that did, and only from 450 °C. Of 28 that gave an oxide, another nitride or nothing, it wrongly grew the conductor in 11 (4 with that crowding), and nothing in 14. With O₂ or O₃ as the only co-reactant, all 12 processes of Co, Cu, Ni and W really gave oxides, but it gave the metal in 7. It was off by a mean 122 K (23% of the absolute temperature; +89 K with its sign) in 11 lowest reported temperatures of growth, most of all on the nitrides, against 79 K for guessing their median. In 11 temperatures of decomposition, many only bounds and none on Cu or Ni, it was off by 264 K (51%; +264 K), or 135 K (26%; +84 K) with graphite, against 66 K. Those figures count as 650 °C the 2 that didn't grow below that, and the 7 that didn't decompose (1 with graphite).", "Against the tabulated enthalpies of 26 whole reactions of 12 precursors (halides, carbonyls and RuO₄), for each molecule of precursor, the mean absolute error was 1.57 eV (47% of the mean size) in rev-vdW-DF2, 1.59 (47%) in r²SCAN+rVV10, 1.94 (57%) in optB88-vdW and 1.76 (52%) in RPBE. Every one was too far uphill in every method, so the methods' spread doesn't show this error. VASP repeated three of them in all but RPBE, and was a further 0.05 to 0.36 eV uphill (2% to 13% of the error). In rev-vdW-DF2, 93 differences between them of over 0.3 eV (5.1 on average) were 15% off, and 95% had the right sign. So rev-vdW-DF2 missed our pass mark (0.5 eV and 15%). For 3 that burn two precursors' ligands, the mean absolute error was 5.53 eV (8.9% of the mean size) in rev-vdW-DF2, 4.46 (7.1%) in r²SCAN+rVV10, 5.67 (9.1%) in optB88-vdW and 4.88 (7.8%) in RPBE. So rev-vdW-DF2 missed our pass mark (the same).", "Against 15 barriers of small molecules on Ru, Rh, Ir and NiAl, derived from measurements (three are those of functionals that match molecular beams, one of them RPBE), the mean absolute error was 0.41 eV (46% of the mean size) in rev-vdW-DF2, 0.50 (55%) in r²SCAN+rVV10, 0.35 (39%) in optB88-vdW and 0.16 (18%) in RPBE. On average rev-vdW-DF2 put the 7 from the gas 0.56 eV (77%) too low, the 5 splittings on the surface 0.29 eV (31%) too low and the 3 recombinations 0.28 eV (22%) too high. In rev-vdW-DF2, 29 differences between them of over 0.2 eV (0.87 on average) were 58% off, and 86% had the right sign. So rev-vdW-DF2 missed our pass mark (0.2 eV and 25%, with differences under 50% off and 85% right in sign). RPBE met it. Trends between faces are barely tested. No measured case had a halogen, a precursor or a large ligand, or was on Mo or a silicide.", "Against 9 binding energies of H, O and small molecules on Ru, Rh and Ir, derived from measurements, the mean absolute error was 0.33 eV (29% of the mean size) in rev-vdW-DF2, 0.49 (43%) in r²SCAN+rVV10, 0.33 (29%) in optB88-vdW and 0.29 (25%) in RPBE. In rev-vdW-DF2, all of them were too strong. RPBE's error is mostly that of NH₃ and two alkanes, which it binds too weakly or not at all. In rev-vdW-DF2, 7 differences between them of over 0.2 eV (0.61 on average) were 25% off, and 100% had the right sign. So rev-vdW-DF2 missed our pass mark (0.2 eV and 25%, with differences under 50% off and 85% right in sign). Trends between faces are barely tested. No measured case had a halogen, a precursor or a large ligand, or was on Mo or a compound."], "this_network": {"fragments": 36, "steps": {"with a saddle": 48, "with no saddle on their lowest proposed path": 2, "with an estimated top": 5, "dropped, since a fragment of theirs falls apart by itself": 6, "left out for want of a value": 1}, "layers": 11, "left_out": ["Mo(OH)Cl4* + H* → MoCl4* + H2O*"]}, "how_steps_are_given": "Each functional's list is the reaction energy and the barrier (electronic, in eV), and log10 of the rate constant per second at 200, 300 and 400 °C. All are for the bare face, and count from reactants that lie apart, so crowding changes them. A rate is the constant times each reactant's coverage, and a landing's is for one site at its dose's pressure. The bonds and the prefactor are rev-vdW-DF2's, and the prefactor goes with the electronic barrier at 300 °C. The lists of fastest steps rank only scissions, chosen transfers and desorption, and not additions or most other reverse steps, which may be faster.", "cycle": {"simulation": "rev-vdW-DF2's at 400 °C", "outcome": "etching", "route": "A closed route for one unit of film, which doesn't run at any useful rate. It's pieced together from the commonest steps in any of that simulation's cycles, with a preference for taking up a co-reactant and for ordinary by-products.", "net": {"reaction": "MoOCl4(g) + 3/2 N2H4(g) → Mo(s) + 3/2 N2(g) + 4 HCl(g) + H2O(g)", "electronic energy, and free energy at 200, 300 and 400 °C with each gas at 1 bar, in eV": {"rev-vdW-DF2": [0.48, -2.67, -3.21, -3.76], "r²SCAN+rVV10": [0.6, -2.55, -3.1, -3.64], "optB88-vdW": [0.65, -2.5, -3.04, -3.59], "RPBE": [0.08, -3.07, -3.62, -4.16]}, "agreement": "The functionals agree on the sign at 300 °C, where they differ by up to 0.58 eV, or 18% of its mean size.", "by_other_methods": {"about": "Enthalpy at 298 K, partly from measurement. The gases and the solid's free atoms are in each method, in Gaussians, with rev-vdW-DF2's vibrations. The atoms condense by their elements' measured enthalpies of sublimation (CRC Handbook, 2000), and a compound forms from its elements in rev-vdW-DF2. It has no spin–orbit coupling, whose lowering of a heavy atom would put deposition further downhill. No rate or simulation uses it. Against the tabulated enthalpies of 12 reductions of gaseous halides and oxides by H₂, the mean absolute error was 0.46 eV (20% of the mean size) in ωB97M-V, 0.55 (23%) in ωB97M(2) and 0.35 (15%) in CCSD(T). So ωB97M-V missed our pass mark (0.5 eV and 15%). On the 26 reactions by which the slabs' methods were checked, the mean absolute error was 0.72 eV (21% of the mean size) in ωB97M-V, 0.85 (25%) in ωB97M(2) and 0.32 (9.4%) in CCSD(T). On the 3 that burn ligands, the mean absolute error was 1.68 eV (2.7% of the mean size) in ωB97M-V, 1.68 (2.7%) in ωB97M(2) and 0.32 (2.1%) in CCSD(T) (on the 1 that gave a value). No scored case had Rh or Ir.", "enthalpy_at_25_°C_eV": {"CCSD(T)": -2.38, "ωB97M-V": -2.42, "ωB97M(2)": -1.81}}}, "doses": [{"dose": "MoOCl4", "sum": "1/3 Mo(s) + MoOCl4(g) + 2 H* → 4/3 MoCl3* + H2O(g)", "steps": [{"step": "MoOCl4(g) → MoOCl* + 3 Cl*", "note": "No minimum was found for MoOCl4*, whose pieces stand for it.", "rev-vdW-DF2": [-9.1, 0.0, 3.7, 3.7, 3.6], "r²SCAN+rVV10": [-10.07, 0.0, 3.7, 3.7, 3.6], "optB88-vdW": [-9.05, 0.0, 3.7, 3.7, 3.6], "RPBE": [-7.23, 0.0, 3.7, 3.7, 3.6]}, {"step": "MoOCl* + Cl* → MoOCl2*", "rev-vdW-DF2": [0.14, 0.41, 7.7, 8.5, 9.0], "r²SCAN+rVV10": [0.17, 0.49, 6.9, 7.8, 8.5], "optB88-vdW": [0.15, 0.43, 7.5, 8.3, 8.9], "RPBE": [0.1, 0.35, 8.4, 9.0, 9.5], "bonds_at_the_saddle": "Mo–Cl 2.92 Å", "log10_prefactor": 12.1}, {"step": "MoOCl2* → MoCl2* + O*", "rev-vdW-DF2": [0.01, 0.66, 6.3, 7.6, 8.4], "r²SCAN+rVV10": [0.04, 0.78, 5.0, 6.5, 7.5], "optB88-vdW": [0.02, 0.62, 6.8, 8.0, 8.8], "RPBE": [0.08, 0.35, 9.6, 10.3, 10.7], "bonds_at_the_saddle": "Mo–O 3.52 Å", "log10_prefactor": 13.4}, {"step": "H* + O* → OH*", "rev-vdW-DF2": [0.62, 1.49, -1.9, 0.8, 2.7], "r²SCAN+rVV10": [0.64, 1.62, -3.3, -0.3, 1.7], "optB88-vdW": [0.6, 1.54, -2.4, 0.4, 2.3], "RPBE": [0.4, 1.41, -1.1, 1.5, 3.3], "bonds_at_the_saddle": "O–H 1.35 Å", "log10_prefactor": 13.9}, {"step": "OH* + H* → H2O*", "rev-vdW-DF2": [1.06, 1.53, -2.5, 0.3, 2.2], "r²SCAN+rVV10": [1.2, 1.74, -4.7, -1.5, 0.7], "optB88-vdW": [1.12, 1.59, -3.1, -0.2, 1.8], "RPBE": [0.94, 1.5, -2.2, 0.5, 2.5], "bonds_at_the_saddle": "O–H 1.32 Å", "log10_prefactor": 13.7}, {"step": "H2O* → H2O(g)", "rev-vdW-DF2": [0.77, 0.77, 7.4, 8.6, 9.5], "r²SCAN+rVV10": [0.89, 0.89, 6.1, 7.6, 8.6], "optB88-vdW": [0.77, 0.77, 7.4, 8.7, 9.5], "RPBE": [0.41, 0.41, 11.2, 11.8, 12.2], "log10_prefactor": 15.4}, {"step": "MoCl2* + Cl* → MoCl3*", "times": "4/3", "rev-vdW-DF2": [0.18, 0.43, 7.7, 8.5, 9.1], "r²SCAN+rVV10": [0.24, 0.51, 6.8, 7.8, 8.4], "optB88-vdW": [0.18, 0.4, 8.1, 8.8, 9.3], "RPBE": [0.14, 0.32, 8.9, 9.5, 9.9], "bonds_at_the_saddle": "Mo–Cl 3.53 Å", "log10_prefactor": 12.3}, {"step": "Mo(s) → Mo*", "times": "1/3", "reaction_energy_eV": {"rev-vdW-DF2": 0.21, "r²SCAN+rVV10": 0.24, "optB88-vdW": 0.19, "RPBE": 0.17}}, {"step": "Mo* + Cl* → MoCl*", "times": "1/3", "rev-vdW-DF2": [-0.15, 0.24, 9.7, 10.1, 10.4], "r²SCAN+rVV10": [-0.15, 0.26, 9.4, 9.9, 10.3], "optB88-vdW": [-0.14, 0.25, 9.5, 10.0, 10.3], "RPBE": [-0.24, 0.27, 9.3, 9.8, 10.2], "bonds_at_the_saddle": "Mo–Cl 3.20 Å", "log10_prefactor": 12.2}, {"step": "MoCl* + Cl* → MoCl2*", "times": "1/3", "rev-vdW-DF2": [0.03, 0.26, 9.4, 9.9, 10.3], "r²SCAN+rVV10": [0.07, 0.3, 9.0, 9.5, 9.9], "optB88-vdW": [0.03, 0.27, 9.3, 9.8, 10.2], "RPBE": [-0.03, 0.3, 9.0, 9.5, 9.9], "bonds_at_the_saddle": "Mo–Cl 3.09 Å", "log10_prefactor": 12.2}]}, {"dose": "N2H4", "sum": "4/3 MoCl3* + 3/2 N2H4(g) → 4/3 Mo(s) + 3/2 N2(g) + 4 HCl(g) + 2 H*", "steps": [{"step": "MoCl3* → MoCl2* + Cl*", "times": "4/3", "rev-vdW-DF2": [-0.18, 0.25, 10.2, 10.7, 11.0], "r²SCAN+rVV10": [-0.24, 0.28, 9.9, 10.4, 10.7], "optB88-vdW": [-0.18, 0.21, 10.5, 10.9, 11.2], "RPBE": [-0.14, 0.18, 10.9, 11.3, 11.5], "bonds_at_the_saddle": "Mo–Cl 3.53 Å", "log10_prefactor": 12.8}, {"step": "N2H4(g) → N2H4*", "times": "3/2", "rev-vdW-DF2": [-1.47, 0.0, 5.2, 5.1, 5.1], "r²SCAN+rVV10": [-1.61, 0.0, 5.2, 5.1, 5.1], "optB88-vdW": [-1.46, 0.0, 5.2, 5.1, 5.1], "RPBE": [-0.7, 0.0, 5.2, 5.1, 5.1]}, {"step": "MoCl2* → MoCl* + Cl*", "times": "4/3", "rev-vdW-DF2": [-0.03, 0.23, 10.2, 10.7, 11.0], "r²SCAN+rVV10": [-0.07, 0.24, 10.1, 10.6, 10.9], "optB88-vdW": [-0.03, 0.24, 10.2, 10.6, 10.9], "RPBE": [0.03, 0.34, 9.1, 9.7, 10.2], "bonds_at_the_saddle": "Mo–Cl 3.09 Å", "log10_prefactor": 12.7}, {"step": "N2H4* → NH2NH* + H*", "times": "3/2", "rev-vdW-DF2": [-1.15, 0.46, 9.6, 10.2, 10.6], "r²SCAN+rVV10": [-1.28, 0.47, 9.5, 10.1, 10.5], "optB88-vdW": [-1.17, 0.5, 9.2, 9.9, 10.3], "RPBE": [-1.06, 0.57, 8.4, 9.2, 9.7], "bonds_at_the_saddle": "N–H 1.32 Å", "log10_prefactor": 14.2}, {"step": "NH2NH* → NHNH* + H*", "times": "3/2", "rev-vdW-DF2": [-0.18, 0.81, 6.5, 7.7, 8.5], "r²SCAN+rVV10": [-0.23, 0.88, 5.8, 7.1, 8.0], "optB88-vdW": [-0.17, 0.88, 5.8, 7.1, 8.0], "RPBE": [-0.16, 0.89, 5.8, 7.0, 8.0], "bonds_at_the_saddle": "N–H 1.47 Å", "log10_prefactor": 14.8}, {"step": "NHNH* → NHN* + H*", "times": "3/2", "rev-vdW-DF2": [-0.48, 0.65, 7.9, 8.8, 9.4], "r²SCAN+rVV10": [-0.52, 0.7, 7.3, 8.3, 9.1], "optB88-vdW": [-0.44, 0.76, 6.7, 7.8, 8.6], "RPBE": [-0.21, 0.87, 5.5, 6.8, 7.8], "bonds_at_the_saddle": "N–H 1.35 Å", "log10_prefactor": 14.5}, {"step": "MoCl* → Mo* + Cl*", "times": "4/3", "rev-vdW-DF2": [0.15, 0.39, 8.5, 9.2, 9.7], "r²SCAN+rVV10": [0.15, 0.41, 8.2, 9.0, 9.5], "optB88-vdW": [0.14, 0.39, 8.5, 9.2, 9.7], "RPBE": [0.24, 0.52, 7.1, 8.1, 8.7], "bonds_at_the_saddle": "Mo–Cl 3.20 Å", "log10_prefactor": 12.6}, {"step": "NHN* → N2* + H*", "times": "3/2", "rev-vdW-DF2": [-0.58, 0.81, 5.9, 7.2, 8.1], "r²SCAN+rVV10": [-0.68, 0.83, 5.7, 7.0, 8.0], "optB88-vdW": [-0.55, 0.82, 5.9, 7.2, 8.1], "RPBE": [-0.56, 0.59, 8.3, 9.2, 9.8], "bonds_at_the_saddle": "N–H 1.27 Å", "log10_prefactor": 14.3}, {"step": "N2* → N2(g)", "times": "3/2", "rev-vdW-DF2": [1.41, 1.41, 1.6, 4.1, 5.9], "r²SCAN+rVV10": [1.54, 1.54, 0.1, 2.9, 4.9], "optB88-vdW": [1.26, 1.26, 3.2, 5.4, 7.0], "RPBE": [0.43, 0.43, 12.0, 12.7, 13.1], "log10_prefactor": 16.5}, {"step": "Cl* + H* → HCl(g)", "times": "4", "note": "No minimum was found for HCl*, whose pieces stand for it.", "rev-vdW-DF2": [2.69, 2.69, -13.6, -8.6, -5.2], "r²SCAN+rVV10": [3.01, 3.01, -17.0, -11.4, -7.6], "optB88-vdW": [2.73, 2.73, -14.0, -9.0, -5.5], "RPBE": [2.17, 2.17, -8.0, -4.0, -1.3], "log10_prefactor": 15.0}, {"step": "Mo* → Mo(s)", "times": "4/3", "reaction_energy_eV": {"rev-vdW-DF2": -0.21, "r²SCAN+rVV10": -0.24, "optB88-vdW": -0.19, "RPBE": -0.17}}]}]}, "competing_reactions": {"fastest_steps_of_each_reactant_and_ligand": {"N2H4*": [{"step": "N2H4* + O* → NH2NH* + OH*", "rev-vdW-DF2": [-0.53, 0.1, 12.8, 12.8, 12.8], "r²SCAN+rVV10": [-0.64, 0.08, 13.0, 13.0, 12.9], "optB88-vdW": [-0.56, 0.07, 13.0, 13.1, 13.0], "RPBE": [-0.66, 0.0, 13.0, 13.1, 13.1], "bonds_at_the_saddle": "N–H 1.32 Å, H–O 1.20 Å", "log10_prefactor": 13.7}, {"step": "N2H4* → 2 NH2*", "rev-vdW-DF2": [-2.86, 0.26, 11.2, 11.6, 11.9], "r²SCAN+rVV10": [-3.1, 0.33, 10.4, 11.0, 11.3], "optB88-vdW": [-2.92, 0.22, 11.6, 11.9, 12.2], "RPBE": [-2.84, 0.28, 11.0, 11.5, 11.8], "bonds_at_the_saddle": "N–N 1.74 Å", "log10_prefactor": 13.9}, {"step": "N2H4* → NH2NH* + H*", "values": "as above"}, {"step": "N2H4* → N2H4(g)", "rev-vdW-DF2": [1.47, 1.47, 1.8, 4.4, 6.2], "r²SCAN+rVV10": [1.61, 1.61, 0.4, 3.3, 5.2], "optB88-vdW": [1.46, 1.46, 2.0, 4.6, 6.3], "RPBE": [0.7, 0.7, 10.1, 11.2, 12.0], "log10_prefactor": 17.4}]}, "the_precursor_alone": {"about": "One dose and purge of the precursor on the clean face at 400 °C, in rev-vdW-DF2's simulation.", "gases_given_off_less_taken_up_per_nm2": {"MoOCl4(g)": -40, "MoCl4(g)": 26, "MoO2Cl2(g)": 18, "MoOCl3(g)": 3.3, "Cl2(g)": 0.011}, "left_on_each_nm2": {"Cl*": 2.2, "MoCl3*": 2.2, "Mo*": 0.97}, "doubt": "For its gases to leave at 400 °C, the model's crowding has to weaken their binding: MoCl4's by at least 3.0 eV, MoO2Cl2's by at least 3.5 eV and MoOCl3's by at least 4.7 eV. On a real face they may stay, or react in another way.", "one_of_its_routes": "1/4 Mo(s) + MoOCl4(g) → 3/4 MoCl4(g) + 1/2 MoO2Cl2(g)", "steps": [{"step": "MoOCl4(g) → MoOCl* + 3 Cl*", "values": "as above"}, {"step": "MoOCl* + Cl* → MoOCl2*", "values": "as above"}, {"step": "MoOCl2* → MoCl2* + O*", "times": "1/2", "values": "as above"}, {"step": "MoOCl2* + O* → MoO2Cl2*", "times": "1/2", "rev-vdW-DF2": [0.16, 0.72, 5.1, 6.4, 7.3], "r²SCAN+rVV10": [0.16, 0.8, 4.3, 5.7, 6.8], "optB88-vdW": [0.18, 0.69, 5.4, 6.7, 7.6], "RPBE": [0.22, 0.6, 6.4, 7.5, 8.3], "bonds_at_the_saddle": "Mo–O 2.74 Å", "log10_prefactor": 12.8}, {"step": "MoO2Cl2* → MoO2Cl2(g)", "times": "1/2", "rev-vdW-DF2": [6.17, 6.17, -46.4, -35.1, -27.2], "r²SCAN+rVV10": [6.83, 6.83, -53.4, -40.9, -32.1], "optB88-vdW": [6.05, 6.05, -45.2, -34.1, -26.3], "RPBE": [4.25, 4.25, -26.0, -18.3, -12.8], "log10_prefactor": 19.1}, {"step": "MoCl2* + 2 Cl* → MoCl4*, with no saddle by assumption", "times": "3/4", "note": "Many starts of MoCl4* fell apart as they relaxed on the learned potential PET-MAD, so the simulation lets it split and rejoin with no saddle, beside any path that has one. DFT didn't test that.", "reaction_energy_eV": {"rev-vdW-DF2": 2.3, "r²SCAN+rVV10": 2.51, "optB88-vdW": 2.18, "RPBE": 2.43}}, {"step": "MoCl4* → MoCl4(g)", "times": "3/4", "rev-vdW-DF2": [5.66, 5.66, -41.3, -31.0, -23.8], "r²SCAN+rVV10": [5.83, 5.83, -43.1, -32.5, -25.1], "optB88-vdW": [5.66, 5.66, -41.3, -31.0, -23.8], "RPBE": [3.8, 3.8, -21.5, -14.7, -9.9], "log10_prefactor": 18.7}, {"step": "Mo(s) → Mo*", "times": "1/4", "values": "as above"}, {"step": "Mo* + Cl* → MoCl*", "times": "1/4", "values": "as above"}, {"step": "MoCl* + Cl* → MoCl2*", "times": "1/4", "values": "as above"}]}, "by_thermodynamics": {"about": "Each reactant's most favourable overall reaction by itself or with the film, whatever its rate, among the calculated solids and this network's gases, by rev-vdW-DF2's free energy at 300 °C.", "MoOCl4": {"reaction": "3/2 Mo(s) + MoOCl4(g) → 2 MoCl2(s) + 1/2 MoO2(s)", "electronic energy, and free energy at 200, 300 and 400 °C with each gas at 1 bar, in eV": {"rev-vdW-DF2": [-2.94, -1.76, -1.53, -1.3], "r²SCAN+rVV10": [-3.42, -2.24, -2.01, -1.78], "optB88-vdW": [-3.24, -2.06, -1.83, -1.6], "RPBE": [-1.34, -0.16, 0.08, 0.31]}, "agreement": "The functionals disagree on the sign at 300 °C, where they differ by up to 2.09 eV, or 153% of its mean size."}, "N2H4": {"reaction": "4 Mo(s) + N2H4(g) → 2 Mo2N(s) + 2 H2(g)", "electronic energy, and free energy at 200, 300 and 400 °C with each gas at 1 bar, in eV": {"rev-vdW-DF2": [-2.49, -3.43, -3.52, -3.62], "r²SCAN+rVV10": [-2.29, -3.23, -3.32, -3.42], "optB88-vdW": [-2.59, -3.53, -3.63, -3.73], "RPBE": [-1.28, -2.22, -2.32, -2.42]}, "agreement": "The functionals agree on the sign at 300 °C, where they differ by up to 1.31 eV, or 41% of its mean size."}}, "decomposition_in_the_gas": {"method": "Single points in Gaussian bases in our DFT code, on PBE0-D3(BJ) structures, for the single steps that a search with the learned potential OrbMol-v2 found likeliest. Saddles have transition-state theory's rates, and bonds that break without one a ceiling, from rejoining at every collision. The rates are for 10 Pa of the vapour in 100 Pa of N2, and are forward ones alone, so less is lost where the products rejoin. Surfaces, chains and routes of several steps aren't counted, and can be far faster. Against 5 measured rates of silanes' and aluminium alkyls' eliminations at high pressure, the rates were off by a mean factor of 18.1 in ωB97M-V, 19.8 in PBE0-D3(BJ) and 86.0 in r²SCAN-D4. As free-energy barriers, in ωB97M-V, 8 differences between them of over 0.2 eV (0.68 on average) were 29% off, and 100% had the right sign. So ωB97M-V missed our pass mark (tenfold, with differences under 50% off and 85% right in sign). No transition metal's rate was checked, nor the slowing at low pressure. These rates aren't in the simulation.", "MoOCl4": {"fastest_at_400_°C": "MoOCl4 → MoOCl3 + Cl", "log10 of a ceiling on the calculated channels' forward rate per second at 200, 300 and 400 °C": {"ωB97M-V": [-3.8, -0.9, 1.0], "PBE0-D3(BJ)": [-5.6, -2.3, -0.1], "r²SCAN-D4": [-8.2, -4.3, -1.8], "ωB97M(2)": [-5.7, -2.4, -0.2], "CCSD(T)": [-4.7, -1.6, 0.4]}}, "N2H4": {"fastest_at_400_°C": "N2H4 → 2 NH2", "doubts": ["The total lacks N2H4 → NHNH + H2, which has no rate but may be faster."], "log10 of a ceiling on the calculated channels' forward rate per second at 200, 300 and 400 °C": {"ωB97M-V": [-16.7, -11.6, -8.0], "PBE0-D3(BJ)": [-16.1, -11.1, -7.6], "r²SCAN-D4": [-13.5, -9.0, -5.9], "ωB97M(2)": [-16.8, -11.7, -8.1], "CCSD(T)": [-15.6, -10.7, -7.3]}}}}, "simulated_growth": {"about": "Simulated every 25 °C. Growth is the metal's atoms a nm² in the last cycle, and counts from 0.15. It's unlimited, as in chemical vapour deposition, if it's over 30 or if a dose of the precursor by itself still deposits over a quarter as much after 200 to 1,900 s of it, on the shared steps, which lack any traps or routes that this cycle's add. That deposit may then still be changing, by tenfold or more. What one reactant deposits otherwise is named at about that share, and etching is a net loss of the metal. Such rates assume an endless supply of gas. Self-limited growth needn't be saturated, since the cycle may clear the residues that stop a reactant by itself. A window is where growth is self-limited, the metal's share of the deposit is within 9 at.% of the film's, the precursor doesn't go on depositing with its residues, and no foreign solid is named. One is named only if it's favoured at the end of every dose (in unlimited growth, of the precursor's), among the elements and the incomplete set of compounds, nearly all binary, that were calculated. The face also has to hold over one atom a nm² of each of its foreign elements, even if only in whole ligands, so a solid may be favoured within a window too. Of several, the one that gains most for each of its atoms is named, though another may be more stable. All four functionals put every checked deposition from a halide, a carbonyl or RuO4 too far uphill, by about half of its enthalpy's mean size, so a lack of growth, or etching, may be false even where they agree.", "doubt": "Near or below the simulated amounts of N*, DFT's layers rebuild the face or react, so their saturation is unsure, and a real face may go on reacting.", "rev-vdW-DF2": {"outcomes": {"50 to 150 °C": "no growth of Mo, with solid MoN favoured", "175 to 225 °C": "etching, with solid MoN favoured", "250 to 275 °C": "etching, with solid Mo2N favoured", "300 to 650 °C": "etching"}, "°C": [100, 150, 200, 250, 300, 350, 400], "Mo in a cycle": [0, -0.027, -1.0, -1.0, -0.99, -1.5, -8.6], "Mo from the precursor alone": [0, 0, 0, 0, -0.023, -2.9, -9.8], "at_150_°C_where_the_cycles_give_no_growth": {"left_on_each_nm2": {"N*": 14, "Cl*": 2.8, "MoO2Cl2*": 1.7, "MoCl3*": 0.27}}}, "r²SCAN+rVV10": {"outcomes": {"50 to 200 °C": "no growth of Mo, with solid MoN favoured", "225 to 275 °C": "etching, with solid MoN favoured", "300 to 650 °C": "etching"}, "°C": [100, 150, 200, 250, 300, 350, 400], "Mo in a cycle": [0, 0, 0, -1.0, -1.0, -1.0, -1.7], "Mo from the precursor alone": [0, 0, 0, 0, 0, -0.024, -3.1], "at_200_°C_where_the_cycles_give_no_growth": {"left_on_each_nm2": {"N*": 14, "MoO2Cl2*": 2.1, "MoO2Cl*": 1.6, "H*": 0.45}, "most_limiting_step": "MoOCl* → MoO* + Cl*, in the dose and purge of MoOCl4. Its barrier on the bare face is 0.37 eV. Made ten times faster both ways, it raises the growth a few cycles later from 0.0027 to 0.016, the most of 24 tried that pile up no residue. Over the last 20 of 200 more cycles the mean growth is 0.016 with that haste, and 0.0027 without."}}, "optB88-vdW": {"outcomes": {"50 to 175 °C": "no growth of Mo, with solid MoN favoured", "200 to 275 °C": "etching, with solid MoN favoured", "300 to 650 °C": "etching"}, "°C": [100, 150, 200, 250, 300, 350, 400], "Mo in a cycle": [0, 0, -1.0, -0.99, -1.0, -2.4, -28], "Mo from the precursor alone": [0, 0, 0, 0, -0.074, -2.9, -28], "at_175_°C_where_the_cycles_give_no_growth": {"left_on_each_nm2": {"N*": 14, "Cl*": 7.7, "Mo*": 0.24}}}, "RPBE": {"outcomes": {"50 °C": "no growth of Mo", "75 to 100 °C": "no growth of Mo, with solid MoCl2 favoured", "125 °C": "no growth of Mo", "150 to 650 °C": "etching"}, "°C": [100, 150, 200, 250, 300, 350, 400], "Mo in a cycle": [0, -2.0, -2.3, -7.5, -95, -990, -5100], "Mo from the precursor alone": [0, -0.11, -2.3, -7.5, -95, -990, -5100], "at_125_°C_where_the_cycles_give_no_growth": {"left_on_each_nm2": {"N*": 9.1, "Cl*": 7.2, "Mo*": 0.25, "MoCl3*": 0.12}}}, "rev-vdW-DF2, if every adsorbate crowds every other": {"50 to 300 °C": "no growth of Mo, with solid MoCl2 favoured", "325 to 650 °C": "etching"}, "rev-vdW-DF2, if a metal atom can join or leave the film with one halogen, as at a kink": {"50 to 150 °C": "no growth of Mo, with solid MoN favoured", "175 to 225 °C": "etching, with solid MoN favoured", "250 to 275 °C": "etching, with solid Mo2N favoured", "300 to 650 °C": "etching"}}, "one_simulated_cycle": {"about": "Cycle 3 of rev-vdW-DF2's simulation at 400 °C, on each nm². Only the largest amounts are given.", "doses": [{"dose": "MoOCl4", "gases_given_off_less_taken_up": {"MoOCl4(g)": -36, "MoCl4(g)": 25, "MoO2Cl2(g)": 17, "MoOCl3(g)": 3.2, "N2(g)": 0.13, "Cl2(g)": 0.011}, "left_after_its_purge": {"N*": 6.7, "Cl*": 2.2, "MoCl3*": 2.2, "Mo*": 0.97}}, {"dose": "N2H4", "gases_given_off_less_taken_up": {"H2(g)": 19000, "N2H4(g)": -9500, "N2(g)": 9500, "HCl(g)": 2.1}, "left_after_its_purge": {"N*": 6.9, "Cl*": 6.5, "Mo*": 0.97}}]}, "simulated_window_up_to_400_°C": {"rev-vdW-DF2": "none", "r²SCAN+rVV10": "none", "optB88-vdW": "none", "RPBE": "none", "agreement": "No functional has one.", "rev-vdW-DF2, if every adsorbate crowds every other": "none", "rev-vdW-DF2, if the steps whose tops weren't found have no barrier": "none", "rev-vdW-DF2, if a metal atom can join or leave the film with one halogen, as at a kink": "none"}}